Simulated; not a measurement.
{"material": "amorphous Sb₅₇In₁₁Te₁₈Se₁₄", "nominal_atomic_percent": {"In": 11.0, "Sb": 57.0, "Se": 14.0, "Te": 18.0}, "how_its_cells_were_made": "A learned potential (a NEP) cooled 6 melts of about 100 atoms (starting temperature 1200 K) at 0.7 to 6.3 K/ps, under 0.3 GPa, and another, PET-MAD, annealed them. VASP, in r²SCAN+rVV10 without spin, then relaxed each glass's atoms and volume at 0 K. The melts were cooled under a load, which was chosen to bring six trial glasses near their measured densities. So fast a quench leaves more disorder than a real glass has, and the composition may really crystallise or unmix.", "cell": "Number 5 of 6. One cell's values scatter about the glass's.", "atoms_in_the_cell": {"In": 11, "Sb": 57, "Se": 14, "Te": 18}, "structure": {"method": "A learned potential's quench, last relaxed in r²SCAN+rVV10 by our DFT code.", "cubic_cell_side_angstrom": 14.669, "positions_angstrom": {"In": [[6.23, 6.43, 12.65], [2.51, 14.08, 13.13], [9.73, 5.36, 2.29], [11.24, 7.02, 12.68], [5.47, 0.83, 0.22], [5.3, 5.3, 10.21], [9.83, 10.98, 4.39], [13.41, 6.03, 9.54], [10.74, 1.09, 9.53], [8.01, 14.32, 1.38], [0.98, 7.65, 5.75]], "Sb": [[9.04, 12.12, 11.15], [12.11, 11.21, 10.69], [1.05, 2.61, 3.57], [13.54, 0.82, 6.17], [4.99, 10.96, 9.7], [0.66, 3.06, 6.51], [11.0, 8.87, 1.21], [13.61, 9.54, 2.47], [13.54, 6.99, 3.91], [14.15, 13.73, 3.01], [3.95, 3.95, 0.89], [5.46, 3.47, 7.92], [2.15, 4.34, 13.18], [3.4, 11.29, 5.57], [11.41, 4.23, 4.43], [7.69, 1.5, 12.41], [9.35, 5.39, 9.65], [4.21, 4.56, 5.51], [6.79, 5.18, 4.28], [9.64, 13.12, 8.42], [14.43, 10.01, 12.17], [7.95, 7.4, 5.99], [13.7, 0.19, 9.03], [7.59, 9.67, 10.18], [6.56, 2.63, 2.36], [0.42, 5.54, 0.54], [7.28, 0.93, 5.18], [6.3, 11.88, 6.6], [0.78, 2.37, 9.95], [10.94, 2.03, 6.52], [4.01, 12.97, 3.25], [2.93, 0.47, 10.19], [3.16, 8.56, 2.62], [13.29, 11.75, 14.26], [6.84, 12.83, 3.86], [6.7, 14.46, 7.81], [1.32, 13.0, 8.91], [6.84, 10.35, 2.18], [2.7, 9.73, 8.4], [1.17, 7.86, 10.18], [13.25, 13.57, 11.95], [12.68, 0.56, 1.15], [3.63, 7.37, 6.93], [4.17, 10.88, 1.25], [4.06, 0.95, 7.51], [7.96, 3.52, 6.41], [8.18, 11.77, 0.03], [5.24, 12.82, 13.62], [2.19, 5.19, 2.89], [12.33, 3.34, 12.59], [0.27, 2.03, 12.76], [2.8, 7.28, 12.51], [10.16, 1.26, 2.52], [4.17, 10.17, 12.39], [8.17, 7.76, 1.45], [8.83, 10.59, 7.08], [12.11, 8.54, 5.94]], "Se": [[9.47, 8.26, 3.91], [14.14, 8.95, 7.52], [12.04, 3.55, 10.0], [6.84, 9.05, 12.64], [5.38, 2.58, 12.78], [13.59, 5.82, 12.3], [13.97, 5.26, 6.99], [11.04, 9.52, 13.37], [9.9, 14.61, 5.38], [1.5, 10.0, 4.13], [11.77, 6.36, 0.71], [1.82, 11.57, 11.76], [12.62, 10.86, 4.55], [7.18, 6.76, 8.89]], "Te": [[12.29, 12.05, 8.0], [8.1, 2.42, 9.78], [8.96, 5.32, 12.55], [1.72, 13.62, 6.17], [6.51, 13.77, 11.24], [1.0, 12.63, 0.82], [10.91, 0.41, 12.47], [1.2, 8.37, 14.57], [10.42, 11.94, 1.79], [13.45, 3.26, 1.96], [5.41, 6.68, 0.7], [4.35, 1.89, 4.41], [10.39, 5.86, 6.6], [11.1, 7.76, 9.79], [5.18, 8.86, 4.66], [2.62, 5.56, 9.14], [2.76, 1.2, 0.93], [9.0, 3.12, 0.63]]}}, "density": {"method": "The volume that VASP's r²SCAN+rVV10 gave after the learned potential's quench.", "known_error": "It was about 4% under the measured density in 32 chalcogenide glasses and films.", "g_per_cm3": 6.11}, "thermal_conductivity": {"method": "Calculated by the harmonic theory of Allen and Feldman, in r²SCAN+rVV10 without spin, by our plane-wave PAW DFT code. That relaxed the cell's atoms again at its volume, to 0.003 eV/Å, and found its force constants by perturbation theory, at 300 eV and Γ. They were interpolated to 4×4×4 wavevectors. The long-ranged forces of the Born charges are left out in this cell, where the filled and empty levels at that k-point, which may be a defect's, lie within 0.5 eV, and the levels there are smeared by 0.05 eV. A mode's diffusivity sums its couplings to the others by the heat flux, and we gave that sum's delta function a Gaussian's standard deviation of 0.3 meV, which is four spacings of the lower half of the modes. The modes have Bose–Einstein statistics, and the structure is frozen at every temperature. Anharmonicity, the long free paths of sound waves, any electrons' heat and a film's interfaces are left out.", "known_error": "It usually reads low, and it failed its check on changes. For about 35 chalcogenide glasses and films at room temperature, it gave a median of about 0.75 of the measured value, and 0.6 to 1.15 for eight in ten. Most bulk selenides read about 0.7, as did Ge₂Sb₂Te₅, the best-measured film, while one laboratory's films and two Te-rich glasses mostly read high. It followed the changes among bulk Ge–Ga–Se glasses, but among like tellurides it did worse than assuming none. Other temperatures are unchecked, and many such glasses soften or crystallise below 600 K.", "at_300_k_w_per_m_k": 0.201, "along_x_y_and_z_at_300_k_w_per_m_k": [0.201, 0.204, 0.199], "by_temperature_w_per_m_k": {"100 K": 0.187, "150 K": 0.196, "200 K": 0.199, "250 K": 0.2, "300 K": 0.201, "400 K": 0.202, "500 K": 0.203, "600 K": 0.203}}, "notes_on_the_results": {"remarks": ["5 of the 6 melts showed Bragg peaks at first, and ended amorphous only when cooled again, faster."]}, "run_times": ["r²SCAN+rVV10 relaxation, perturbation theory and Allen–Feldman sums in our DFT code (100 atoms): 1,242 s on 16 vCPUs (AMD EPYC)."]}